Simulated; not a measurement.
{"formula": "RaThAs2", "space_group": "R-3m", "property": "spin–orbit splittings at the band edges", "method": {"name": "r²SCAN with spin–orbit coupling", "program": "dft", "known_error": "In our tests on 11 semiconductors with no atom heavier than tellurium, r²SCAN's split-off energies were typically 5% under the measured ones (in Carrier and Wei, arXiv:cond-mat/0403409), while its gaps are usually too narrow, and its spin splittings have had only one test against measurement (Sakano et al., arXiv:1205.3005)."}, "notes": ["The bands, and so the gap, were made self-consistent with spin–orbit coupling, with no atom moved.", "The crystal has an inversion, which with time reversal keeps every level twofold, so no band's spins are split.", "Coordinates of k are in the reciprocal axes of the conventional cell.", "The remaining notes are on the crystal's structure and ground state.", "Nearly all the compounds of Ra from which the hull is built are copies of like elements' compounds, so a missing competing phase is likelier than usual.", "With spin–orbit coupling a gap in r²SCAN+rVV10 is usually too narrow, so it needn't be nearer the real one than the gap without."], "caution": "The crystal's structure or ground state is in some doubt; see the notes after the results.", "values": {"r²SCAN_gap_without_the_coupling_eV": 0.63, "r²SCAN_gap_with_the_coupling_eV": 0.51, "valence_top_at": "Γ", "conduction_bottom_at": "zone-boundary point k = (0, 0.5, 1)", "valence_split_off_energy_eV": 0.33, "valence_spin_splitting_meV": 0, "valence_spin_splitting_coefficient_α_eV_Å": 0, "conduction_spin_splitting_meV": 0, "conduction_spin_splitting_coefficient_α_eV_Å": 0}, "structure": {"cell": {"a": 4.448, "c": 23.076}, "sites": [["Ra", "3a", 0, 0, 0], ["Th", "3b", 0, 0, 0.5], ["As", "6c", 0, 0, 0.2353]], "relaxed_in": "r²SCAN+rVV10", "starting_structure": "a guess, made by putting other elements into another crystal's structure, with its cell estimated from like compounds, by learned potentials and a fit to DFT's volumes"}, "ground_state": {"method": "r²SCAN+rVV10", "program": "dft", "energy_above_hull_meV_per_atom": 0, "magnetic_order": "none"}, "notes_on_the_results": {"notes": ["Without the coupling, the valence edge at Γ has three levels within 140 meV. With it, the second pair of levels there lies 99 meV lower than the first, and the third 400 meV lower. That fits one threefold level which the crystal field has split, with a split-off energy of 329 meV, though the levels' orbitals weren't examined.", "Without the coupling, the conduction edge isn't a threefold level that lies clear of the other bands, so it gets no split-off energy.", "The remaining notes are on the crystal's structure and ground state.", "At its size, the gap in r²SCAN+rVV10 is typically 20 to 40% too narrow, by our tests, and can be under half the real one."]}, "run_times": {"this_property": ["r²SCAN single point, 2 runs (4 atoms): 6 s (75 k-points) and 13 s (338 k-points) on 4 vCPUs (Intel Xeon).", "r²SCAN single point with band energies, 2 runs (4 atoms, 196 k-points): 10 s (bands at 8 k-points) and 17 s (bands at 99 k-points) on 4 vCPUs (Intel Xeon).", "r²SCAN+SOC single point with band energies (4 atoms, 108 k-points, with a search for the band edges over many further k-points): 54 s on 16 vCPUs (Intel Xeon).", "Together these used 17 vCPU-minutes."]}}